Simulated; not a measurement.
{"formula": "Pd3Cu", "space_group": "Pm-3m", "property": "orbital make-up of the electronic states", "method": {"name": "r²SCAN, with Löwdin's projections of the states", "program": "our DFT code", "known_error": "In our tests on 61 crystals, our DFT code and VASP agreed within 0.05 eV on a centre and 1 point on a share nine times in ten, but another choice of orbitals often changes a share by 10 to 60% of itself, and typically moves a centre by 0.1 eV, or by 0.3 for an early metal's d and 0.7 for a metal's p."}, "notes": ["Our DFT code projects the states on free atoms' orbitals, made orthogonal by Löwdin's method, and our own script averages over energy, so counts and shares are approximate.", "A shell's centre is the mean energy of the middle 80% of its filled states, over all its element's atoms, and its marks are the means around their 10% and 90% points. Its count includes its share of the bonds, so a formally empty shell has one too.", "Energies are from the Fermi level, and states are counted down to −12 eV. A shell may have gaps between its marks, so its centre is a mean and needn't be a level. Weight in a distant band can pull a mark far out, and the centre too.", "Densities of states are of both spins, and are converged to about 5%, except beside narrow peaks and in dips. Those at the Fermi level are averaged over about 0.1 eV, so beside a steep edge they take in its tail.", "The rest of the states lies in shells that aren't named, such as most elements' outer s, or in no orbital, as between the atoms. Most metals' empty p shells aren't projected on, so their neighbours' counts and shares take in part of that weight."], "caution": "The crystal's structure or ground state is in some doubt; see the notes after the results.", "structure": {"cell": {"a": 3.837}, "sites": [["Pd", "3c", 0, 0.5, 0.5], ["Cu", "1a", 0, 0, 0]], "relaxed_in": "r²SCAN", "starting_structure": "a calculated one from the Alexandria database"}, "values": {"filled_shells": {"Pd 4d": {"electrons_per_atom": 9.3, "centre_eV": -2.68, "lower_mark_eV": -4.7, "upper_mark_eV": -0.6}, "Cu 3d": {"electrons_per_atom": 9.8, "centre_eV": -2.07, "lower_mark_eV": -3.7, "upper_mark_eV": -0.8}}, "states_at_the_fermi_level_per_eV_per_atom": 1.08, "mean_states_per_eV_per_atom_in_ranges_from_the_fermi_level": {"−1.5 to 0 eV": 1.81, "−0.3 to 0 eV": 0.95, "0 to 0.3 eV": 0.84, "0 to 1.5 eV": 0.41}, "shares_at_the_fermi_level_percent": {"Pd 4d": 88, "Cu 3d": 3, "the rest": 9}, "states_at_the_fermi_level_per_eV_per_atom_of_its_element": {"Pd 4d": 1.26, "Cu 3d": 0.14}}, "ground_state": {"method": "r²SCAN", "program": "our DFT code", "energy_above_hull_meV_per_atom": 0, "magnetic_order": "none"}, "notes_on_the_results": {"notes": ["Within 1.5 eV of the Fermi level the density of states, per eV and atom and averaged over about 0.1 eV, is highest (3.01) at −0.70 eV. Within 1.5 eV of the Fermi level it is lowest (0.23) at the upper end of that range.", "The remaining notes are on the crystal's structure and ground state.", "Learned potentials relaxed some other structures of this formula and put them higher, and DFT didn't calculate them, so one may still be lower."]}, "run_times": {"this_property": ["Our DFT code, r²SCAN single point with density of states (4 atoms, 9×9×9 k-mesh, 17×17×17 k-mesh for the density of states): 10 s on 4 vCPUs (AMD EPYC)."]}}